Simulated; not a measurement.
{"formula": "P2TeSe6", "space_group": "R3", "property": "relaxed structure and formation energy", "method": {"name": "r²SCAN+rVV10", "program": "dft", "known_error": "On layered crystals in our tests, it missed measured formation enthalpies by 0.08 eV per atom and volumes by 1.9% on average. Its competing phases and elements may have used any of our builds. Put on one zero, their energies agreed within 0.13 meV per atom in nine of ten, but about one magnetic run in fifty ended in another state."}, "notes": ["A learned potential took the relaxation's first steps, and DFT finished it. No distortion of lower symmetry was looked for, except any that an order of spins or orbitals brings, so the crystal may be unstable against one.", "The values with spin–orbit coupling rest on a further run, with no atom moved. All the others leave it out.", "The hull is built from a list of measured and predicted phases of these elements, in the same method. Most of those were relaxed by a learned potential and then loosely by DFT, which in a few left the potential's cell as it was.", "A label such as P1 counts that element's sites, in the structure's order.", "Our list of phases has no other structure of this formula, so none was compared.", "The gap in r²SCAN+rVV10 is typically 20 to 30% too narrow, by our tests.", "With spin–orbit coupling a gap in r²SCAN+rVV10 is usually too narrow, so it needn't be nearer the real one than the gap without."], "structure": {"cell": {"a": 6.466, "c": 20.009}, "sites": [["P", "3a", 0, 0, 0], ["P", "3a", 0, 0, 0.112], ["Te", "3a", 0, 0, 0.3881], ["Se", "9b", 0.0106, 0.6709, 0.8098], ["Se", "9b", 0.0183, 0.3342, 0.6357]], "relaxed_in": "r²SCAN+rVV10", "before_relaxation": {"source": "a guess, made by putting other elements into another crystal's structure, and relaxing or resizing it with learned potentials", "space_group": "R3", "cell": {"a": 6.49, "c": 21}, "sites": [["P", "3a", 0, 0, 0], ["P", "3a", 0, 0, 0.1068], ["Te", "3a", 0, 0, 0.3868], ["Se", "9b", 0.0104, 0.6673, 0.8042], ["Se", "9b", 0.0126, 0.3413, 0.6363]]}}, "values": {"formation_energy_eV_per_atom": -0.073, "energy_above_hull_meV_per_atom": 0, "cohesive_energy_eV_per_atom": 2.94, "band_gap_eV": 1.52, "gap_is_direct": false, "least_direct_gap_eV": 1.63, "density_g_per_cm3": 4.56, "volume_Å3_per_atom": 26.83, "magnetic_order": "none", "formation_energy_with_spin_orbit_eV_per_atom": -0.07, "band_gap_with_spin_orbit_eV": 1.3, "least_direct_gap_with_spin_orbit_eV": 1.41, "dimensions_of_bonding": 2, "is_polar": true, "nearest_neighbours_Å": {"P–Se": 2.19, "Te–Se": 2.82}, "neighbours": {"P1": "3 Se at 2.19 Å and 1 P at 2.24 Å", "P2": "3 Se at 2.19 Å and 1 P at 2.24 Å", "Te": "6 Se (3 at 2.82 and 3 at 2.85 Å) [TeSe₆ octahedron, angles 85 to 94°]", "Se1": "1 P at 2.19 Å and 1 Te at 2.82 Å (P–Se–Te 101°)", "Se2": "1 P at 2.19 Å and 1 Te at 2.85 Å (P–Se–Te 100°)"}, "lowest_mixture_of_other_formulas": [{"formula": "P2Se3", "space_group": "P2_1/c", "share_of_atoms": 0.417, "formation_energy_eV_per_atom": -0.069, "structure_is_by_analogy": true}, {"formula": "TeSe2", "space_group": "C2", "share_of_atoms": 0.333, "formation_energy_eV_per_atom": -0.014, "structure_is_from": "the Materials Project"}, {"formula": "P2Se7", "space_group": "P-1", "share_of_atoms": 0.25, "formation_energy_eV_per_atom": -0.041, "structure_is_by_analogy": true}], "energy_above_that_mixture_meV_per_atom": -30}, "notes_on_the_results": {"notes": ["Through its 3 Se, each P shares corners with 3 Te. Through its 6 Se, Te shares corners with 6 P.", "The strongest bonds, judged by their lengths, form layers, and the shortest contact between those is Se–Se at 3.81 Å.", "The formation energy is relative to black P (measured enthalpies usually start from red P or else from white P, which lies higher), trigonal Te and trigonal Se.", "The relaxed crystal is itself among the listed phases, one built by analogy with a form of SnP₂S₆.", "No moments survive from a start with parallel spins.", "The band gap is indirect, from a point near k = (0.21, −0.17, 1.39) to a point near k = (0.18, 0.17, 0.04). The least direct gap lies at a point near k = (0.32, −0.15, 0.16). Here k is in the reciprocal axes of the conventional cell."]}, "run_times": {"relaxation_and_ground_state": ["The learned potential PET-MAD, first guess at the structure, which DFT may not use (9 atoms): 12 s on 4 vCPUs (AMD EPYC).", "r²SCAN+rVV10 single point, 2 runs (9 atoms): 6 s (25 k-points) and 13 s (50 k-points, spin-polarised) on 4 vCPUs (AMD EPYC).", "r²SCAN+rVV10 relaxation (9 atoms, 50 k-points, 8 steps): 24 s on 4 vCPUs (AMD EPYC).", "r²SCAN+rVV10 relaxation (9 atoms, 196 k-points, 2 steps): 10 s on 16 vCPUs (AMD EPYC).", "r²SCAN+rVV10 single point with band energies, 2 runs (9 atoms, 50 k-points): 10 s (bands at 65 k-points) and 10 s (bands at 69 k-points) on 16 vCPUs (AMD EPYC).", "r²SCAN+rVV10 single point with band energies, 2 runs (9 atoms, 50 k-points): 13 s (bands at 15 k-points) and 18 s (bands at 30 k-points) on 4 vCPUs (AMD EPYC).", "r²SCAN+rVV10+SOC single point with band energies, 2 runs (9 atoms, 25 k-points): 12 s (bands at 10 k-points) and 16 s (with a search for the band edges over many further k-points) on 16 vCPUs (AMD EPYC).", "Together these used 21 vCPU-minutes."]}}